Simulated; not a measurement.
{"formula": "MnRh4Al3", "space_group": "Pmmm", "property": "plasma frequency and Fermi velocity", "method": {"name": "r²SCAN", "program": "The DFT code and BoltzTraP2 26.3.1", "known_error": "In our tests on 28 metals, its plasma frequencies missed the measured ones by 13% in the median and were mostly too high, most of all in the magnets Fe and FeSn, at 1.7 and 2.6 times the measured."}, "notes": ["BoltzTraP2 interpolated the bands from 336 irreducible k-points. The sums over the Fermi surface are at 300 K, without spin–orbit coupling. The plasma frequency is Drude's, unscreened. All electrons are taken to have one mean free path λ, which isn't calculated. Correlations that make electrons heavier are left out.", "These are the figures of the magnetic order that is given, and can change much with that order.", "The remaining notes are on the crystal's structure and ground state.", "r²SCAN can give a metal moments that are too large, or that the real one lacks, and can choose the wrong order."], "caution": "The crystal's structure or ground state is in some doubt; see the notes after the results.", "structure": {"cell": {"a": 2.996, "b": 4.233, "c": 8.457}, "sites": [["Mn", "1a", 0, 0, 0], ["Rh", "1f", 0.5, 0.5, 0], ["Rh", "1h", 0.5, 0.5, 0.5], ["Rh", "2s", 0.5, 0, 0.257], ["Al", "1c", 0, 0, 0.5], ["Al", "2r", 0, 0.5, 0.2473]], "relaxed_in": "r²SCAN", "starting_structure": "a calculated one from the Alexandria database"}, "values": {"plasma_frequency_eV": 3.72, "rms_fermi_velocity_1e5_m_per_s": 6.03, "resistivity_times_mean_free_path_1e-16_ohm_m2": 23.7, "lowest_plasma_frequency_eV": 3.52, "highest_plasma_frequency_eV": 3.88, "resistivity_times_mean_free_path_along_best_axis_1e-16_ohm_m2": 20.3, "resistivity_times_mean_free_path_along_worst_axis_1e-16_ohm_m2": 29.3, "spin_polarisation_of_current_percent": 9}, "ground_state": {"method": "r²SCAN", "program": "dft", "energy_above_hull_meV_per_atom": 9, "magnetic_order": "ferromagnetic"}, "notes_on_the_results": {"notes": ["The plasma frequency is 3.88 eV along a, 3.74 along b and 3.52 along c, with a root mean square of 3.72.", "The resistivity times λ is 20.3 × 10⁻¹⁶ Ω m² along a, 23.3 along b and 29.3 along c, with a harmonic mean of 23.7.", "The mean plasma frequency is 2.75 eV for the majority spin and 2.50 eV for the minority spin, which add in squares. In these sums the two spins have 0.12 and 0.07 states per eV and atom, with root-mean-square velocities of 5.67 and 6.57 × 10⁵ m/s. With one relaxation time, the current's spin polarisation is 9%, in favour of the majority spin.", "The remaining notes are on the crystal's structure and ground state.", "The crystal lies 9 meV per atom above another structure of this formula, one built by analogy with a form of LiRh₄Al₃, in space group I4/mmm.", "A non-collinear magnetic order, of which none was calculated, is likely to be lower."]}, "run_times": {"this_property": ["r²SCAN single point with band energies, 3 runs (8 atoms, 960 k-points, spin-polarised): from 15 s (bands at 130 k-points) to 26 s (bands at 320 k-points) on 16 vCPUs (AMD EPYC), summing to 65 s.", "BoltzTraP2, band interpolation and Boltzmann transport, 2 runs (8 atoms, 13 bands): 13 s (130 irreducible k-points) and 13 s (336 irreducible k-points) on 4 vCPUs (Intel Xeon).", "Together these used 19 vCPU-minutes."]}}